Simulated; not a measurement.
{"formula": "MgPd7Si2", "space_group": "I4/mmm", "property": "relaxed structure and formation energy", "method": {"name": "r²SCAN", "program": "dft", "known_error": "On alloys and other crystals with few anions or none in our tests, it missed measured formation enthalpies by 0.05 eV per atom and volumes by 1.5% on average. Its competing phases and elements may have used any of our builds. Put on one zero, their energies agreed within 0.13 meV per atom in nine of ten, but about one magnetic run in fifty ended in another state."}, "notes": ["A learned potential took the relaxation's first steps, and DFT finished it. No distortion of lower symmetry was looked for, except any that an order of spins or orbitals brings, so the crystal may be unstable against one.", "The hull is built from a list of measured and predicted phases of these elements, in the same method. Most of those were relaxed by a learned potential and then loosely by DFT, which in a few left the potential's cell as it was.", "In our tests the cohesive energies of 22 transition metals missed by 0.4 eV per atom on average, and a compound carries its elements' errors in proportion.", "The states at the Fermi level are averaged over about 0.1 eV.", "A label such as Pd1 counts that element's sites, in the structure's order.", "The formation energy is relative to hcp Mg, fcc Pd (ferromagnetic in r²SCAN, unlike the real metal; the moments lower that metal by about 10 meV per Pd atom) and diamond Si.", "Our list of phases has no other structure of this formula, so none was compared."], "values": {"formation_energy_eV_per_atom": -0.638, "energy_above_hull_meV_per_atom": 14, "cohesive_energy_eV_per_atom": 4.61, "band_gap_eV": 0.0, "states_at_fermi_level_per_eV_per_atom": 0.24, "unenhanced_sommerfeld_coefficient_mJ_per_K2_per_mol_of_atoms": 0.56, "density_g_per_cm3": 8.99, "volume_Å3_per_atom": 15.25, "magnetic_order": "none", "dimensions_of_bonding": 3, "is_polar": false, "nearest_neighbours_Å": {"Pd–Si": 2.39, "Mg–Pd": 2.8}, "neighbours": {"Mg": "12 Pd (4 at 2.80 and 8 at 2.83 Å) [cuboctahedron]", "Pd1": "4 Mg at 2.80 Å and 8 Pd at 2.83 Å [cuboctahedron]", "Pd2": "4 Si at 2.48 Å and 6 Pd (4 at 2.80 and 2 at 2.84 Å)", "Pd3": "2 Si at 2.39 Å (112° apart), 7 Pd (4 at 2.80, 2 at 2.83 and 1 at 2.84 Å) and 2 Mg at 2.83 Å", "Si": "8 Pd (4 at 2.39 and 4 at 2.48 Å) [cube]"}, "shortest_distances_of_other_pairs_Å": {"Mg–Mg": 3.96, "Si–Si": 3.96}, "lowest_mixture_of_other_formulas": [{"formula": "Pd3Si", "space_group": "Pnma", "share_of_atoms": 0.6, "formation_energy_eV_per_atom": -0.608, "structure_is_from": "the Materials Project"}, {"formula": "Mg2Pd5Si", "space_group": "Pbam", "share_of_atoms": 0.4, "formation_energy_eV_per_atom": -0.719, "structure_is_from": "Alexandria"}], "energy_above_that_mixture_meV_per_atom": 14}, "structure": {"cell": {"a": 3.963, "c": 19.414}, "sites": [["Mg", "2a", 0, 0, 0], ["Pd", "2b", 0, 0, 0.5], ["Pd", "4d", 0, 0.5, 0.25], ["Pd", "8g", 0, 0.5, 0.1038], ["Si", "4e", 0, 0, 0.327]], "relaxed_in": "r²SCAN", "before_relaxation": {"source": "a calculated one from the Alexandria database", "space_group": "I4/mmm", "cell": {"a": 4.004, "c": 19.518}, "sites": [["Mg", "2a", 0, 0, 0], ["Pd", "2b", 0, 0, 0.5], ["Pd", "4d", 0, 0.5, 0.25], ["Pd", "8g", 0, 0.5, 0.1036], ["Si", "4e", 0, 0, 0.3272]]}}, "notes_on_the_results": {"notes": ["The relaxed crystal is itself among the listed phases, one from Alexandria.", "No lower state came from starting with parallel spins.", "Its electrons could fill whole bands, but these overlap the next by at least 1.69 eV."]}, "run_times": {"relaxation_and_ground_state": ["The learned potential PET-MAD, first guess at the structure, which DFT may not use (10 atoms): 11 s on 4 vCPUs (AMD EPYC).", "r²SCAN single point, 5 runs (10 atoms): from 7 s (243 k-points, light settings) to 16 s (675 k-points) on 4 vCPUs (AMD EPYC), summing to 56 s.", "r²SCAN relaxation (10 atoms, 256 k-points, 4 steps): 17 s on 4 vCPUs (AMD EPYC).", "r²SCAN relaxation (10 atoms, 675 k-points, 4 steps): 11 s on 16 vCPUs (AMD EPYC).", "r²SCAN single point with band energies (10 atoms, 288 k-points, bands at 157 k-points): 12 s on 16 vCPUs (AMD EPYC).", "Together these used 12 vCPU-minutes."]}}